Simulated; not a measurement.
{"material": "MgS₀.₈₇₅Te₀.₁₂₅/In₀.₂₅Ga₀.₇₅As on GaAs(110)", "family": "junctions between semiconductors of different families", "design": {"substrate": "GaAs", "face": "110", "first": "MgS0.875Te0.125", "second": "In0.25Ga0.75As"}, "junction": "MgS₀.₈₇₅Te₀.₁₂₅/In₀.₂₅Ga₀.₇₅As on GaAs(110)", "substrate": "GaAs", "face": "110", "method": "VASP. Each layer is strained to the substrate's lattice and relaxed in r²SCAN+rVV10. Its band edges are HSE06's, plus the shift that spin–orbit coupling gives the valence edge in r²SCAN. A superlattice of the two, relaxed in r²SCAN, lines them up. An alloy's conduction edge is the centre of its lowest unfolded valley. Its valence edge comes from the centre of its cell's three top levels, split again by the standard three-band formula, with its parents' calculated splitting under this strain and the cell's own strength of spin–orbit coupling.", "check_against_measurements": {"summary": "Against 14 measured junctions between families, the barrier for holes missed by 0.38 eV on average and by up to 0.75. Ten have germanium or its tin alloy as one side, six of them from one laboratory, and all ten steps came out too large in size. Only two join a III–V to a II–VI, and both came out about 0.2 eV too small. The other two, with silicon and copper chloride, came out 0.6 eV too small, and silicon-rich layers were left out of these rules after that was seen. Ten were measured on (001), where the offset depends on the interface's make-up, and all were calculated on (110). Barriers for electrons missed by 0.34 on average, their changes were no better than predicting none, and the gaps weren't scored.", "properties": {"barrier for holes": {"bar": "missed, with values 0.38 eV off on average against a bar of 0.34, though its error in a change is 0.17 where predicting no change has 0.49", "least_change_taken_as_resolved": "0.65 eV"}}, "failed": {"barrier for electrons": "an error in a change of 0.34 eV, against a bar of 0.17 and 0.33 for predicting no change"}}, "limits": "The atoms are at rest and the interfaces abrupt. Each layer is taken as coherent and uniform, whether or not it could be grown so. This method's gaps are mostly too small, by up to about 0.3 eV in cubic III–V compounds, 0.5 in cubic II–VI ones and 0.9 in ZnO, so it can close a narrow gap that is really open. Real interfaces between families mix and dope each other, which is left out. Against the centre of the top levels in cells of 256 atoms, in r²SCAN without spin–orbit coupling, an alloy's valence edge was mostly within 0.04 eV, but up to 0.12 too low in alloys of very unlike anions, whose highest, partly localised level lay up to 0.18 above it. The small cell also mixes the valleys, so the conduction edge can lie 0.3 eV above the cell's lowest level, and is then uncertain by about 0.1.", "definition": "A barrier is the step in energy that a carrier meets in passing from the first layer into the second, as the mean of the superlattice's two interfaces. For electrons it is the second layer's conduction edge less the first's, and for holes the first layer's valence edge less the second's.", "barriers_eV": {"HSE06": {"electrons": -0.694, "holes": -1.807}, "HSE06 with spin–orbit coupling": {"electrons": -0.694, "holes": -1.77}}, "alignment_as_calculated": "of type I, with both carriers in the second layer", "first_layer": {"material": "MgS0.875Te0.125", "cell": "one special quasirandom structure of 32 atoms", "unstrained_a_by_Vegards_law_A": 5.748, "mean_strain_in_plane_percent": -1.69, "strain_along_growth_axis_percent": 1.57, "mean_tensile_stress_in_plane_GPa": -1.4, "mean_bond_lengths_A": {"Mg–S": 2.448, "Mg–Te": 2.691}, "band_gap_eV": {"HSE06": 3.565, "HSE06 with spin–orbit coupling": 3.44}, "HSE06_valleys_above_conduction_edge_eV": {"Γ": [0.0], "X": [0.3, 0.3, 0.23], "Δ": [0.49, 0.5, 0.44], "L": [1.71, 1.69, 1.54, 1.52]}, "splitting_of_top_two_valence_bands_from_its_parents_under_this_strain_eV": 0.119, "small_cells_own_highest_level_above_the_valence_edge_eV": 0.092, "structure_before_relaxing": {"cell_A": [[7.992, 0.0, 0.0], [0.0, 11.302, 0.0], [0.0, 0.0, 8.212]], "symbols": ["Mg", "S", "Mg", "S", "Mg", "S", "Mg", "S", "Mg", "S", "Mg", "S", "Mg", "S", "Mg", "S", "Mg", "S", "Mg", "S", "Mg", "Te", "Mg", "S", "Mg", "S", "Mg", "S", "Mg", "S", "Mg", "Te"], "positions_A": [[0.0, 0.0, 1.027], [0.0, 1.413, 3.08], [1.998, 2.826, 3.08], [1.998, 4.238, 1.027], [0.0, 0.0, 5.133], [0.0, 1.413, 7.186], [1.998, 2.826, 7.186], [1.998, 4.238, 5.133], [0.0, 5.651, 1.027], [0.0, 7.064, 3.08], [1.998, 8.476, 3.08], [1.998, 9.889, 1.027], [0.0, 5.651, 5.133], [0.0, 7.064, 7.186], [1.998, 8.476, 7.186], [1.998, 9.889, 5.133], [3.996, 0.0, 1.027], [3.996, 1.413, 3.08], [5.994, 2.826, 3.08], [5.994, 4.238, 1.027], [3.996, 0.0, 5.133], [3.996, 1.413, 7.186], [5.994, 2.826, 7.186], [5.994, 4.238, 5.133], [3.996, 5.651, 1.027], [3.996, 7.064, 3.08], [5.994, 8.476, 3.08], [5.994, 9.889, 1.027], [3.996, 5.651, 5.133], [3.996, 7.064, 7.186], [5.994, 8.476, 7.186], [5.994, 9.889, 5.133]]}, "structure_after_relaxing": {"cell_A": [[7.992, 0.0, 0.0], [0.0, 11.302, 0.0], [0.0, 0.0, 8.256]], "symbols": ["Mg", "S", "Mg", "S", "Mg", "S", "Mg", "S", "Mg", "S", "Mg", "S", "Mg", "S", "Mg", "S", "Mg", "S", "Mg", "S", "Mg", "Te", "Mg", "S", "Mg", "S", "Mg", "S", "Mg", "S", "Mg", "Te"], "positions_A": [[0.002, 0.026, 1.034], [0.025, 1.451, 3.064], [1.993, 2.904, 3.091], [1.987, 4.255, 1.063], [0.16, 0.172, 5.157], [0.017, 1.445, 7.253], [1.837, 3.037, 7.228], [1.97, 4.287, 5.131], [0.04, 5.662, 1.048], [0.035, 6.983, 3.069], [1.973, 8.442, 3.088], [1.956, 9.821, 1.06], [-0.002, 5.728, 5.154], [0.041, 6.998, 7.259], [1.998, 8.499, 7.227], [1.95, 9.809, 5.129], [3.993, -0.142, 1.205], [3.969, 1.464, 3.053], [5.997, 2.854, 3.097], [6.032, 4.273, 1.069], [3.824, 0.021, 4.985], [3.985, 1.434, 7.263], [6.161, 3.021, 7.222], [6.019, 4.285, 5.123], [3.99, 5.62, 1.03], [3.947, 6.978, 3.065], [5.996, 8.277, 2.925], [6.031, 9.823, 1.059], [3.996, 5.677, 5.161], [3.954, 6.991, 7.254], [5.991, 8.33, 7.395], [6.03, 9.803, 5.136]]}}, "second_layer": {"material": "In0.25Ga0.75As", "cell": "one special quasirandom structure of 32 atoms", "unstrained_a_by_Vegards_law_A": 5.76, "mean_strain_in_plane_percent": -1.89, "strain_along_growth_axis_percent": 1.25, "mean_tensile_stress_in_plane_GPa": -2.9, "mean_bond_lengths_A": {"Ga–As": 2.44, "In–As": 2.581}, "band_gap_eV": {"HSE06": 1.064, "HSE06 with spin–orbit coupling": 0.976}, "HSE06_valleys_above_conduction_edge_eV": {"Γ": [0.0], "L": [0.69, 0.69, 0.38, 0.39], "X": [0.88, 0.88, 0.61], "Δ": [0.9, 0.91, 0.63]}, "splitting_of_top_two_valence_bands_from_its_parents_under_this_strain_eV": 0.118, "small_cells_own_highest_level_above_the_valence_edge_eV": 0.01, "structure_before_relaxing": {"cell_A": [[7.992, 0.0, 0.0], [0.0, 11.302, 0.0], [0.0, 0.0, 8.24]], "symbols": ["In", "As", "In", "As", "Ga", "As", "Ga", "As", "Ga", "As", "In", "As", "Ga", "As", "Ga", "As", "Ga", "As", "In", "As", "Ga", "As", "Ga", "As", "Ga", "As", "Ga", "As", "Ga", "As", "Ga", "As"], "positions_A": [[0.0, 0.0, 1.03], [0.0, 1.413, 3.09], [1.998, 2.826, 3.09], [1.998, 4.238, 1.03], [0.0, 0.0, 5.15], [0.0, 1.413, 7.21], [1.998, 2.826, 7.21], [1.998, 4.238, 5.15], [0.0, 5.651, 1.03], [0.0, 7.064, 3.09], [1.998, 8.476, 3.09], [1.998, 9.889, 1.03], [0.0, 5.651, 5.15], [0.0, 7.064, 7.21], [1.998, 8.476, 7.21], [1.998, 9.889, 5.15], [3.996, 0.0, 1.03], [3.996, 1.413, 3.09], [5.994, 2.826, 3.09], [5.994, 4.238, 1.03], [3.996, 0.0, 5.15], [3.996, 1.413, 7.21], [5.994, 2.826, 7.21], [5.994, 4.238, 5.15], [3.996, 5.651, 1.03], [3.996, 7.064, 3.09], [5.994, 8.476, 3.09], [5.994, 9.889, 1.03], [3.996, 5.651, 5.15], [3.996, 7.064, 7.21], [5.994, 8.476, 7.21], [5.994, 9.889, 5.15]]}, "structure_after_relaxing": {"cell_A": [[7.992, 0.0, 0.0], [0.0, 11.302, 0.0], [0.0, 0.0, 8.248]], "symbols": ["In", "As", "In", "As", "Ga", "As", "Ga", "As", "Ga", "As", "In", "As", "Ga", "As", "Ga", "As", "Ga", "As", "In", "As", "Ga", "As", "Ga", "As", "Ga", "As", "Ga", "As", "Ga", "As", "Ga", "As"], "positions_A": [[-0.024, 0.005, 0.98], [-0.0, 1.309, 3.199], [2.023, 2.869, 3.106], [1.998, 4.304, 0.935], [-0.021, -0.015, 5.215], [-0.01, 1.512, 7.121], [2.02, 2.868, 7.197], [2.01, 4.332, 5.246], [-0.012, 5.687, 0.98], [-0.084, 6.967, 3.092], [2.01, 8.48, 3.114], [2.084, 9.855, 0.923], [-0.014, 5.693, 5.203], [0.001, 7.1, 7.217], [2.012, 8.47, 7.202], [1.996, 9.934, 5.27], [4.019, -0.023, 0.977], [3.996, 1.219, 3.086], [5.969, 2.87, 3.108], [5.994, 4.284, 0.924], [4.015, -0.017, 5.202], [4.014, 1.424, 7.214], [5.977, 2.868, 7.199], [5.98, 4.311, 5.259], [4.008, 5.685, 0.977], [4.078, 6.944, 3.099], [5.978, 8.446, 3.112], [5.908, 9.764, 1.026], [4.007, 5.695, 5.2], [3.996, 7.078, 7.202], [5.98, 8.467, 7.207], [5.993, 9.845, 5.173]]}}, "superlattice_before_relaxing": {"cell_A": [[7.992, 0.0, 0.0], [0.0, 11.302, 0.0], [0.0, 0.0, 33.008]], "symbols": ["Mg", "S", "Mg", "S", "Mg", "S", "Mg", "S", "Mg", "S", "Mg", "S", "Mg", "S", "Mg", "S", "Mg", "S", "Mg", "S", "Mg", "Te", "Mg", "S", "Mg", "S", "Mg", "S", "Mg", "S", "Mg", "Te", "Mg", "S", "Mg", "S", "Mg", "S", "Mg", "S", "Mg", "S", "Mg", "S", "Mg", "S", "Mg", "S", "Mg", "S", "Mg", "S", "Mg", "Te", "Mg", "S", "Mg", "S", "Mg", "S", "Mg", "S", "Mg", "Te", "In", "As", "In", "As", "Ga", "As", "Ga", "As", "Ga", "As", "In", "As", "Ga", "As", "Ga", "As", "Ga", "As", "In", "As", "Ga", "As", "Ga", "As", "Ga", "As", "Ga", "As", "Ga", "As", "Ga", "As", "In", "As", "In", "As", "Ga", "As", "Ga", "As", "Ga", "As", "In", "As", "Ga", "As", "Ga", "As", "Ga", "As", "In", "As", "Ga", "As", "Ga", "As", "Ga", "As", "Ga", "As", "Ga", "As", "Ga", "As"], "positions_A": [[0.002, 0.026, 1.034], [0.025, 1.451, 3.064], [1.993, 2.904, 3.091], [1.987, 4.255, 1.063], [0.16, 0.172, 5.157], [0.017, 1.445, 7.253], [1.837, 3.037, 7.228], [1.97, 4.287, 5.131], [0.04, 5.662, 1.048], [0.035, 6.983, 3.069], [1.973, 8.442, 3.088], [1.956, 9.821, 1.06], [7.99, 5.728, 5.154], [0.041, 6.998, 7.259], [1.998, 8.499, 7.227], [1.95, 9.809, 5.129], [3.993, 11.16, 1.205], [3.969, 1.464, 3.053], [5.997, 2.854, 3.097], [6.032, 4.273, 1.069], [3.824, 0.021, 4.985], [3.985, 1.434, 7.263], [6.161, 3.021, 7.222], [6.019, 4.285, 5.123], [3.99, 5.62, 1.03], [3.947, 6.978, 3.065], [5.996, 8.277, 2.925], [6.031, 9.823, 1.059], [3.996, 5.677, 5.161], [3.954, 6.991, 7.254], [5.991, 8.33, 7.395], [6.03, 9.803, 5.136], [0.002, 0.026, 9.29], [0.025, 1.451, 11.32], [1.993, 2.904, 11.347], [1.987, 4.255, 9.319], [0.16, 0.172, 13.413], [0.017, 1.445, 15.509], [1.837, 3.037, 15.484], [1.97, 4.287, 13.387], [0.04, 5.662, 9.304], [0.035, 6.983, 11.325], [1.973, 8.442, 11.344], [1.956, 9.821, 9.316], [7.99, 5.728, 13.411], [0.041, 6.998, 15.515], [1.998, 8.499, 15.483], [1.95, 9.809, 13.386], [3.993, 11.16, 9.461], [3.969, 1.464, 11.309], [5.997, 2.854, 11.353], [6.032, 4.273, 9.325], [3.824, 0.021, 13.241], [3.985, 1.434, 15.52], [6.161, 3.021, 15.478], [6.019, 4.285, 13.38], [3.99, 5.62, 9.286], [3.947, 6.978, 11.321], [5.996, 8.277, 11.182], [6.031, 9.823, 9.315], [3.996, 5.677, 13.418], [3.954, 6.991, 15.511], [5.991, 8.33, 15.651], [6.03, 9.803, 13.392], [7.968, 0.005, 17.492], [7.992, 1.309, 19.711], [2.023, 2.869, 19.619], [1.998, 4.304, 17.447], [7.971, 11.287, 21.728], [7.982, 1.512, 23.633], [2.02, 2.868, 23.709], [2.01, 4.332, 21.758], [7.979, 5.687, 17.493], [7.908, 6.967, 19.604], [2.01, 8.48, 19.626], [2.084, 9.855, 17.436], [7.978, 5.693, 21.715], [0.001, 7.1, 23.729], [2.012, 8.47, 23.715], [1.996, 9.934, 21.782], [4.019, 11.279, 17.489], [3.996, 1.219, 19.598], [5.969, 2.87, 19.62], [5.994, 4.284, 17.436], [4.015, 11.285, 21.714], [4.014, 1.424, 23.726], [5.977, 2.868, 23.711], [5.98, 4.311, 21.772], [4.008, 5.685, 17.489], [4.078, 6.944, 19.611], [5.978, 8.446, 19.624], [5.908, 9.764, 17.538], [4.007, 5.695, 21.712], [3.996, 7.078, 23.714], [5.98, 8.467, 23.719], [5.993, 9.845, 21.685], [7.968, 0.005, 25.74], [7.992, 1.309, 27.959], [2.023, 2.869, 27.866], [1.998, 4.304, 25.695], [7.971, 11.287, 29.975], [7.982, 1.512, 31.881], [2.02, 2.868, 31.957], [2.01, 4.332, 30.006], [7.979, 5.687, 25.74], [7.908, 6.967, 27.852], [2.01, 8.48, 27.874], [2.084, 9.855, 25.684], [7.978, 5.693, 29.963], [0.001, 7.1, 31.977], [2.012, 8.47, 31.962], [1.996, 9.934, 30.03], [4.019, 11.279, 25.737], [3.996, 1.219, 27.846], [5.969, 2.87, 27.868], [5.994, 4.284, 25.684], [4.015, 11.285, 29.962], [4.014, 1.424, 31.974], [5.977, 2.868, 31.959], [5.98, 4.311, 30.02], [4.008, 5.685, 25.737], [4.078, 6.944, 27.859], [5.978, 8.446, 27.872], [5.908, 9.764, 25.786], [4.007, 5.695, 29.96], [3.996, 7.078, 31.962], [5.98, 8.467, 31.967], [5.993, 9.845, 29.933]]}, "superlattice_after_relaxing": {"cell_A": [[7.992, 0.0, 0.0], [0.0, 11.302, 0.0], [0.0, 0.0, 33.008]], "symbols": ["Mg", "S", "Mg", "S", "Mg", "S", "Mg", "S", "Mg", "S", "Mg", "S", "Mg", "S", "Mg", "S", "Mg", "S", "Mg", "S", "Mg", "Te", "Mg", "S", "Mg", "S", "Mg", "S", "Mg", "S", "Mg", "Te", "Mg", "S", "Mg", "S", "Mg", "S", "Mg", "S", "Mg", "S", "Mg", "S", "Mg", "S", "Mg", "S", "Mg", "S", "Mg", "S", "Mg", "Te", "Mg", "S", "Mg", "S", "Mg", "S", "Mg", "S", "Mg", "Te", "In", "As", "In", "As", "Ga", "As", "Ga", "As", "Ga", "As", "In", "As", "Ga", "As", "Ga", "As", "Ga", "As", "In", "As", "Ga", "As", "Ga", "As", "Ga", "As", "Ga", "As", "Ga", "As", "Ga", "As", "In", "As", "In", "As", "Ga", "As", "Ga", "As", "Ga", "As", "In", "As", "Ga", "As", "Ga", "As", "Ga", "As", "In", "As", "Ga", "As", "Ga", "As", "Ga", "As", "Ga", "As", "Ga", "As", "Ga", "As"], "positions_A": [[0.01, -0.073, 1.122], [0.036, 1.355, 3.122], [1.998, 2.785, 3.048], [2.002, 4.091, 0.971], [0.162, 0.035, 5.166], [0.022, 1.342, 7.224], [1.859, 2.92, 7.16], [1.974, 4.189, 5.072], [0.013, 5.496, 0.98], [0.037, 6.853, 2.991], [1.986, 8.308, 3.035], [2.0, 9.791, 1.069], [7.989, 5.624, 5.092], [0.043, 6.889, 7.205], [2.009, 8.369, 7.169], [1.954, 9.678, 5.075], [3.99, 11.232, 1.006], [3.974, 1.363, 2.992], [6.004, 2.724, 3.099], [5.989, 4.104, 1.045], [3.839, -0.132, 4.888], [3.989, 1.288, 7.181], [6.148, 2.896, 7.159], [6.023, 4.184, 5.084], [3.982, 5.513, 1.02], [3.957, 6.856, 3.051], [5.995, 8.152, 2.755], [5.996, 9.809, 0.94], [4.003, 5.565, 5.136], [3.965, 6.885, 7.213], [5.995, 8.225, 7.314], [6.046, 9.652, 5.007], [0.012, -0.1, 9.233], [0.022, 1.323, 11.247], [1.989, 2.763, 11.246], [1.981, 4.147, 9.247], [0.158, 0.034, 13.325], [0.029, 1.419, 15.346], [1.859, 3.001, 15.387], [1.977, 4.176, 13.259], [0.027, 5.555, 9.255], [0.04, 6.882, 11.278], [1.983, 8.329, 11.242], [1.968, 9.714, 9.234], [7.994, 5.604, 13.356], [0.045, 6.885, 15.504], [2.019, 8.344, 15.32], [1.964, 9.702, 13.263], [3.999, 11.05, 9.415], [3.98, 1.337, 11.286], [6.009, 2.732, 11.244], [6.02, 4.166, 9.244], [3.845, -0.099, 13.238], [3.999, 1.358, 15.543], [6.158, 2.956, 15.303], [6.019, 4.19, 13.221], [3.979, 5.512, 9.236], [3.96, 6.883, 11.263], [6.007, 8.186, 11.136], [6.036, 9.71, 9.25], [3.997, 5.543, 13.336], [3.948, 6.837, 15.453], [5.97, 8.16, 15.646], [6.034, 9.666, 13.39], [7.974, 0.012, 17.537], [7.982, 1.426, 19.701], [2.014, 2.993, 19.666], [1.973, 4.426, 17.509], [7.967, 11.426, 21.759], [7.977, 1.638, 23.682], [2.013, 2.992, 23.782], [2.011, 4.438, 21.821], [7.983, 5.775, 17.669], [7.899, 7.119, 19.714], [1.992, 8.627, 19.672], [2.067, 9.84, 17.39], [7.977, 5.791, 21.781], [-0.003, 7.218, 23.78], [2.005, 8.597, 23.776], [1.993, 10.07, 21.839], [3.996, 11.192, 17.753], [3.995, 1.347, 19.693], [5.969, 3.011, 19.62], [6.017, 4.402, 17.419], [4.008, 11.428, 21.804], [4.007, 1.557, 23.802], [5.972, 2.997, 23.775], [5.972, 4.417, 21.812], [4.0, 5.726, 17.603], [4.076, 7.101, 19.659], [5.986, 8.599, 19.76], [5.918, 9.764, 17.635], [4.002, 5.816, 21.747], [3.991, 7.2, 23.759], [5.979, 8.589, 23.796], [5.986, 9.991, 21.793], [7.965, 0.139, 25.805], [7.991, 1.45, 28.03], [2.021, 3.014, 27.949], [1.993, 4.43, 25.764], [7.966, 11.436, 30.054], [7.98, 1.494, 32.071], [1.992, 2.864, 31.929], [1.999, 4.477, 30.101], [7.977, 5.812, 25.789], [7.906, 7.092, 27.89], [2.01, 8.603, 27.968], [2.076, 9.972, 25.762], [7.977, 5.856, 30.008], [-0.005, 7.193, 32.037], [1.997, 8.562, 32.012], [1.996, 10.082, 30.119], [4.009, 11.398, 25.788], [3.992, 1.364, 27.871], [5.966, 3.014, 27.967], [5.992, 4.408, 25.757], [4.014, 11.437, 29.968], [4.005, 1.506, 31.978], [5.997, 2.883, 31.995], [5.989, 4.453, 30.142], [4.004, 5.808, 25.786], [4.075, 7.056, 27.917], [5.974, 8.562, 27.919], [5.905, 9.892, 25.851], [4.006, 5.853, 30.048], [4.0, 7.2, 32.067], [5.994, 8.565, 31.913], [5.99, 9.995, 29.945]]}, "run_times": ["r²SCAN+rVV10 relaxation of a strained layer in VASP, 2 runs (32 atoms): 1,197 to 3,894 s each on 16 vCPUs (AMD EPYC).", "r²SCAN and HSE06 levels of a strained layer in VASP, 2 runs (32 atoms): 1,007 to 2,532 s each on 16 vCPUs (AMD EPYC).", "r²SCAN levels of a strained layer, without and with spin–orbit coupling, in VASP, 2 runs (32 atoms): 539 to 594 s each on 16 vCPUs (AMD EPYC).", "r²SCAN relaxation of the superlattice in VASP (128 atoms): 3,686 s on 60 vCPUs (AMD EPYC)."]}